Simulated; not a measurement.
{"formula": "CsKMnBr4", "space_group": "P2_1/m", "property": "refractive index and optical absorption", "method": {"name": "r²SCAN+U+rVV10 by independent particles, moved to HSE06's gap, without excitons, local fields, phonons or spin–orbit coupling", "program": "dft", "known_error": "We have no test on magnets, and in our tests on 54 other crystals with direct gaps over 1.2 eV, it missed the refractive index measured below the gap by 3% on average."}, "notes": ["In a magnet one shift for all transitions is crude, and those within an ion's own shell, which colour many such crystals, are missing.", "The onsets share the error of HSE06's gap. We have no test on such salts of divalent manganese, and in our tests on ten ionic halides without moments, to which it gave 4 to 6 eV, HSE06 was 1.1 to 2.6 eV narrower than the measured band gap.", "The remaining notes are on the crystal's structure and ground state.", "In our tests on five chlorides and bromides, the gap in r²SCAN with a U was up to 1.5 eV too narrow.", "r²SCAN+U+rVV10 can choose the wrong magnetic order, or give one to a crystal that really has none."], "values": {"refractive_index_at_long_wavelengths": 1.72, "electronic_permittivity": 2.95, "refractive_index_at_589_nm": 1.75, "refractive_index_at_589_nm_by_polarisation": {"along b": 1.74, "nearly perpendicular to the bc plane": 1.75, "at 4° from c": 1.76}, "birefringence_at_long_wavelengths": 0.018, "birefringence_at_589_nm": 0.018, "abbe_number": 33, "onset_of_direct_absorption_at_1_per_μm_eV": 4.93, "onset_above_band_gap_eV": 0.2, "onset_of_direct_absorption_at_10_per_μm_eV": 5.59, "direct_absorption_at_589_nm_per_μm": 0, "efficiency_of_an_ideal_solar_cell_0.5_μm_thick_by_direct_absorption_percent": 0.0}, "structure": {"cell": {"a": 6.941, "b": 7.545, "c": 10.192, "beta": 111.55}, "sites": [["Cs", "2e", 0.2053, 0.25, 0.4182], ["K", "2e", 0.3012, 0.25, 0.9624], ["Mn", "2e", 0.6956, 0.25, 0.7976], ["Br", "2e", 0.9042, 0.25, 0.6453], ["Br", "2e", 0.8954, 0.25, 0.0571], ["Br", "4f", 0.543, 0.0104, 0.2543]], "relaxed_in": "r²SCAN+U+rVV10 (U = 1.7 eV on Mn)", "starting_structure": "a calculated one from the Alexandria database"}, "ground_state": {"method": "r²SCAN+U+rVV10", "program": "dft", "energy_above_hull_meV_per_atom": 43, "magnetic_order": "antiferromagnetic"}, "notes_on_the_results": {"notes": ["Every transition is moved up by 0.62 eV, which makes the least direct gap 4.73 eV, as in HSE06. That is also its band gap.", "The transition across r²SCAN+U+rVV10's least direct gap, at Γ, is allowed: its Kane energy 2|p|²/m is 1.03 eV, as a mean over polarisations.", "Some polarisation reaches 1 per μm at 4.76 eV, and at 5.27 eV all of them do, a spread of 0.50 eV. The first polarisation lies along b and the last at 5° from c, 90° apart.", "Up to 12 eV, the mean ε₂, smoothed by 0.1 eV, has peaks of 2.4 at 6.2 eV and 4.5 at 8.2 eV."]}, "run_times": {"this_property": ["HSE06 single point with band energies (14 atoms, 12 k-points, bands at 7 k-points, spin-polarised): 29 s on 16 vCPUs (AMD EPYC).", "r²SCAN+U+rVV10 single point with independent-particle optics (14 atoms, 80 k-points, 40-point k-mesh for the optics, 156 bands, k·p interpolation between the k-points, spin-polarised): 1.8 min on 16 vCPUs (Intel Xeon).", "r²SCAN+U+rVV10 single point with independent-particle optics (14 atoms, 80 k-points, 1 k-point for the optics, 50 empty bands, spin-polarised): 2.3 min on 16 vCPUs (Intel Xeon).", "Together these used 74 vCPU-minutes."]}}